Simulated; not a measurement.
{"formula": "La2MgAg4Sn3", "space_group": "P-4m2", "property": "orbital make-up of the electronic states", "method": {"name": "r²SCAN, with Löwdin's projections of the states", "program": "our DFT code", "known_error": "In our tests on 61 crystals, our DFT code and VASP agreed within 0.05 eV on a centre and 1 point on a share nine times in ten, but another choice of orbitals often changes a share by 10 to 60% of itself, and typically moves a centre by 0.1 eV, or by 0.3 for an early metal's d and 0.7 for a metal's p."}, "notes": ["Our DFT code projects the states on free atoms' orbitals, made orthogonal by Löwdin's method, and our own script averages over energy, so counts and shares are approximate.", "A shell's centre is the mean energy of the middle 80% of its filled states, over all its element's atoms, and its marks are the means around their 10% and 90% points. Its count includes its share of the bonds, so a formally empty shell has one too.", "Energies are from the Fermi level, and states are counted down to −12 eV, or −17 for La 5d, Sn 5s and Sn 5p. A shell may have gaps between its marks, so its centre is a mean and needn't be a level. Weight in a distant band can pull a mark far out, and the centre too.", "Densities of states are of both spins, and are converged to about 5%, except beside narrow peaks and in dips. Those at the Fermi level are averaged over about 0.1 eV, so beside a steep edge they take in its tail.", "The rest of the states lies in shells that aren't named, such as most elements' outer s, or in no orbital, as between the atoms. Most metals' empty p shells aren't projected on, so their neighbours' counts and shares take in part of that weight.", "The d shell of La is wide enough to take in part of the neighbours' states, so its weight in the filled states and at the Fermi level can be too high.", "The f shell of La is empty in the free atom, so its count is mixed in from other states, and its weight in the filled states and at the Fermi level depends much on the projection.", "These states are calculated without spin–orbit coupling, which would split Sn 5p."], "values": {"filled_shells": {"La 5d": {"electrons_per_atom": 2.2, "centre_eV": -1.89, "lower_mark_eV": -6.3, "upper_mark_eV": -0.3}, "La 4f": {"electrons_per_atom": 0.1, "centre_eV": -1.37, "lower_mark_eV": -4.9, "upper_mark_eV": -0.2}, "Ag 4d": {"electrons_per_atom": 9.8, "centre_eV": -5.2, "lower_mark_eV": -5.7, "upper_mark_eV": -4.3}, "Sn 5s": {"electrons_per_atom": 1.5, "centre_eV": -7.6, "lower_mark_eV": -8.7, "upper_mark_eV": -2.9}, "Sn 5p": {"electrons_per_atom": 3.3, "centre_eV": -2.39, "lower_mark_eV": -5.6, "upper_mark_eV": -0.5}}, "states_at_the_fermi_level_per_eV_per_atom": 0.37, "mean_states_per_eV_per_atom_in_ranges_from_the_fermi_level": {"−1.5 to 0 eV": 0.55, "−0.3 to 0 eV": 0.42, "0 to 0.3 eV": 0.34, "0 to 1.5 eV": 0.39}, "shares_at_the_fermi_level_percent": {"La 5d": 40, "Sn 5p": 30, "Ag 4d": 6, "La 4f": 5, "Sn 5s": 1, "the rest": 18}, "states_at_the_fermi_level_per_eV_per_atom_of_its_element": {"La 5d": 0.73, "La 4f": 0.087, "Ag 4d": 0.055, "Sn 5s": 0.017, "Sn 5p": 0.37}}, "structure": {"cell": {"a": 4.533, "c": 11.786}, "sites": [["La", "2g", 0, 0.5, 0.2621], ["Mg", "1a", 0, 0, 0], ["Ag", "1c", 0.5, 0.5, 0.5], ["Ag", "1d", 0, 0, 0.5], ["Ag", "2g", 0, 0.5, 0.8641], ["Sn", "1b", 0.5, 0.5, 0], ["Sn", "2g", 0, 0.5, 0.6381]], "relaxed_in": "r²SCAN", "starting_structure": "a calculated one from the Alexandria database"}, "ground_state": {"method": "r²SCAN", "program": "our DFT code", "energy_above_hull_meV_per_atom": 51, "magnetic_order": "none"}, "notes_on_the_results": {"notes": ["Within 1.5 eV of the Fermi level the density of states, per eV and atom and averaged over about 0.1 eV, is highest (1.25) at the upper end of that range. Within 1.5 eV of the Fermi level it is lowest (0.20) at +0.85 eV."]}, "run_times": {"this_property": ["Our DFT code, r²SCAN single point with density of states (10 atoms, 192 k-points, 1,350-point k-mesh for the density of states): 44 s on 16 vCPUs (AMD EPYC)."]}}